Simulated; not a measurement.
{"formula": "GdAu2", "space_group": "I4/mmm", "property": "Mössbauer parameters", "of": {"nucleus": "155Gd"}, "method": {"name": "r²SCAN", "program": "dft", "known_error": "In our tests its isomer shifts missed 17 measured ones by 0.02 mm/s on average, of a range of 0.7."}, "notes": ["The parameters are for atoms at rest. Velocities are for the γ ray of 86.5 keV. The coupling is eQVzz, for the ground level's tabulated quadrupole moment Q of +1270 mb (Stone, IAEA, INDC(NDS)-0833, 2021).", "The isomer shift is against a source in SmPd₃, from the density at the nucleus by a straight line that is fitted to the measured shifts of 17 sites. Thirteen of those sites are in closely related silicides, and none is in an oxide. In our tests on three metals, Vzz was 0.4 to 1.6 times the measured one.", "Spin–orbit coupling is left out, which can move the gradients at and beside Gd and Au. In our tests it moved some heavy elements' by next to nothing, and Bi's in Bi₂Se₃ by over half.", "The gradients are those of the magnetic state, whose order, uneven filling of the orbitals or slight distortion can give a site a gradient or an asymmetry that the structure's symmetry forbids.", "The remaining notes are on the crystal's structure and ground state.", "r²SCAN can choose the wrong magnetic order in a metal."], "caution": "The crystal's structure or ground state is in some doubt; see the notes after the results.", "structure": {"cell": {"a": 3.763, "c": 9.075}, "sites": [["Gd", "2a", 0, 0, 0], ["Au", "4e", 0, 0, 0.3343]], "relaxed_in": "r²SCAN", "starting_structure": "a calculated one from the Materials Project"}, "values": {"sites": {"Gd": {"isomer_shift_mm_per_s": 0.32, "quadrupole_coupling_mm_per_s": -0.96, "Vzz_1e21_V_per_m2": -2.19, "asymmetry": 0.19, "Vzz_axis": "along c (towards a neighbouring Au)"}}}, "ground_state": {"method": "r²SCAN", "program": "dft", "energy_above_hull_meV_per_atom": 0, "magnetic_order": "antiferromagnetic"}, "notes_on_the_results": {"notes": ["No hyperfine field is given, since in our tests at Eu and Gd its contact part was 3 to 8 times the whole measured field.", "The remaining notes are on the crystal's structure and ground state.", "Learned potentials relaxed some other structures of this formula and put them higher, and DFT didn't calculate them, so one may still be lower."]}, "run_times": {"this_property": ["r²SCAN single point with electric field gradients, 2 runs (6 atoms, spin-polarised): 48 s (1,440 k-points) and 55 s (3,328 k-points) on 16 vCPUs (AMD EPYC)."]}}